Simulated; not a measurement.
{"title": "A matched pair for the selective deposition of Ru: Ru(acac)₂(CO)₂, with SiMe₃(NMe₂) as the inhibitor, on Ru(0001) and on SiOCH", "precursor": "Ru(acac)₂(CO)₂ [bis(acetylacetonato)dicarbonylruthenium]", "inhibitor": "SiMe₃(NMe₂) [(dimethylamino)trimethylsilane]", "co-reactant": "H₂ [hydrogen]", "series": ["Selective deposition: each precursor, after SiMe₃(NMe₂) [(dimethylamino)trimethylsilane], on two surfaces. The first is bare Ru(0001), and the second is methylated amorphous SiO₂ (a model of SiOCH), with 2.8 Si–CH₃ and 1.4 OH per nm²", "Selective deposition: Ru(acac)₂(CO)₂ [bis(acetylacetonato)dicarbonylruthenium], after each inhibitor, on two surfaces. The first is bare Ru(0001), and the second is methylated amorphous SiO₂ (a model of SiOCH), with 2.8 Si–CH₃ and 1.4 OH per nm²"], "method": "Plane-wave PAW DFT, on periodic slabs. Learned potentials quenched any glass and proposed the poses and paths, and r²SCAN+rVV10 refined the lowest, so it gives the structures, bond lengths and charges. The other functionals' energies are single points on those structures, with hybrids only where the slab has a gap. A lower pose or path may exist, and only a few sorts of first reaction were searched. On a layer those were up to three sorts at what is left of the surface, and one attack on the inhibitor.", "known_errors": "Such calculations failed our test of whether they predict a measured selectivity. A kinetic rule, which we fixed beforehand, turned their energies into a call of growth on one surface, on the other, or with no selectivity. It was right for 22 of 50 published cases (44%), where always saying “no selectivity” is right for 25. Of the 25 selective cases it got 6 and had 3 backwards, and it called 9 of the other 25 selective. Where all the functionals agreed it was right for 19 of 38. On 24 further cases it got 11, as does that same guess. This tests the slabs, the energies and that rule together, and says nothing of any one energy's accuracy. The simpler comparisons of rates that are given here weren't tested themselves, and neither they nor the methods' agreement should be read as a forecast of whether or where a film grows. Each surface is one small, ideal patch, which is taken to stay as it is. A rate is that of the most reactive site that was found, however scarce, so a face with few such sites can seem as reactive as one with many. Steps, grain boundaries, dirt, later reactions, the precursor's decomposition in the gas and the growth of nuclei are left out, so a ratio of first steps' rates isn't a film's selectivity. This method's transition states missed our check against measurements: r²SCAN+rVV10 put 18 of 19, mostly of small molecules on silicon and metals, lower against the gas than experiments do, and was off by 0.38 eV on average (76% of their mean size, or 3.7 decades in a rate at 250 °C), and rev-vdW-DF2 by 0.30 eV (59%). A second check judged r²SCAN+rVV10's mean errors by pass marks that we fixed beforehand. Its measurements are mostly of small molecules, and its desorptions mostly of weakly bound ones, near 200 K. The 55 free-energy barriers to desorption from metals were 22% off, mostly too high, which passes, but is no better than guessing one value for all (rev-vdW-DF2 was 30% off, mostly too low, and misses). Without Au and Ag r²SCAN+rVV10's error is 32%, which would miss. The 31 on bare oxides and graphite were 18% off, which passes (rev-vdW-DF2 was 29% off, and misses). The 20 prefactors of desorption were 1.5 decades off, mostly too high, which only just passes, but is no better than guessing one value for all. The 16 free-energy barriers to a first reaction on metals were 26% off, mostly too low, which misses (rev-vdW-DF2 was 26% off, mostly too low, and misses). The 14 free-energy barriers to a layer's decomposition on metals were 51% off, mostly too high, which misses, and is no better than guessing one value for all (rev-vdW-DF2 was 50% off, and misses). The worst was four times too high, in a perfect layer that left its fragments no free site, and 3 more layers gave no value. The 10 chances that a precursor reacts at a collision were 4.2 decades off, too high in 8, which misses, and is no better than guessing one value for all (rev-vdW-DF2 was 4.0 decades off, too high in 8, and misses). About half of those references are our estimates from the dose that saturates a face, whereas the calculation is for its best site. The 12 chances that H₂ or CH₄ reacts at a collision with a metal were 1.6 decades off, too high in 12, which passes (rev-vdW-DF2 was 1.0 decades off, too high in 10, and passes). The 43 full layers' densities were 27% off, which misses. On metals the outcome was right for 42 of 43 molecules that react on heating, and 18 of 27 that leave whole, which misses. Another 5 of its slowest cases hadn't ended. No rate was checked for a precursor of Mo, Ru or Hf, on a native oxide, or for any precursor on a layer. The SiOCH slab may not be in its lowest form. ", "definitions": "Energies are electronic ones, in eV, with no zero-point term. A binding energy, a top and a reaction energy count from the surface and the molecule apart, and are negative where they lie lower. A reaction's top is its highest saddle, or what stands in for one, and its products may lie higher still. Its barrier is that top above the whole molecule's bound state, as it's given. No barrier was searched between that state and the gas or a path's start, so the desorption barrier is taken as the binding's size. A reaction's values are those of the site where its path was followed, and its product may lie lower at another. A table of the fastest reaction's rates takes each method's own fastest at each temperature. But on a layer each reaction's way in from the gas was followed too, and gives the top where it's the harder step. A layer's loss counts from the intact layer, with any co-reactant apart. It's that of one of the better-held molecules, so a weaker one may go sooner, and the last ones later. A method that has no value for it is given r²SCAN+rVV10's in the fates. Those and the uptakes are a freshly dosed layer's, before any co-reactant. A star marks what is bound to the surface, and ·H a molecule or ligand that has taken up a hydrogen.", "rates": {"about": "Rates are by transition-state theory, from each named method's energies on r²SCAN+rVV10's structures, with a value for each temperature. The spread is the range of the methods' logarithms. rev-vdW-DF2 and optB88-vdW are close kin, so their agreement shows little. Gases are ideal, with their translation, rigid rotation, symmetry number and spin. Calculated vibrations are r²SCAN+rVV10's harmonic ones, of the whole molecule and of the surface's light atoms that it engages. A small imaginary one counts as real, and any under 50 cm⁻¹ is raised to that. Estimated vibrations come from a rule of ours, which turns a gas's rigid motions into soft vibrations and is fitted to calculated ones, so their prefactors are only typical ones. On 919 calculated states, most of them outside that fit, it misses the free energy's thermal part by 12% on average (about 13-fold in a rate at 280 °C), and by far more with bulky ligands, so it's shifted to match a like calculated state where there is one. For a bulky precursor that is bonded or reacting on an insulator's layer, that shift instead comes from fits of ours to how tightly its structure is held, made on about 4,000 calculated states. With each face left out in turn, they miss those states' thermal part by 5% on average (about threefold in a rate at 250 °C). They're less sure in the most crowded states, and at a top that is no saddle. On a conductor's layer the same fits are used, and are less sure, since they were made on insulators. They're corrected there by half of their mean miss on the clean face, for that precursor or else for others. Every site is taken to cover 0.2 nm², to match the calculated one, to ignore its neighbours and to trap each molecule that strikes it while it's empty. Desorption follows from that by detailed balance. “At once” marks a constant over kT/h, about 10¹³ s⁻¹, where this theory fails and no spread is given. A reaction's rate is how fast an unreacted site is converted for good, if that were its only reaction. A product can fall back until its by-product leaves, or until a further step uses it up, which is assumed to take a second. Only the time that a site spends unreacted is counted, so a rate can exceed that step's. A reaction with no barrier, whose product lies below the bound molecule, is taken straight from the gas, with no wait as that molecule, so its rate is an upper limit. A layer's group that leaves as a molecule counts as lost only once it's in the gas. An H atom that splits off an arriving molecule on a metal is assumed not to return. The rate includes the wait for a molecule, so it can't exceed the collisions, and methods that all reach that limit may still differ on the barrier. Tunnelling, other conformers and a weakly bound molecule's free gliding are left out, so the spread isn't the whole error. These are single steps on an ideal face, and not rates of growth.", "celsius": [150, 250, 350], "pressures_Pa": {"precursor": 10, "inhibitor": 100, "co-reactant": 100}}, "surfaces": {"Ru(0001)": {"is": "bare Ru(0001)", "work_function_eV": {"r²SCAN+rVV10": 5.14}}, "SiOCH": {"is": "methylated amorphous SiO₂ (a model of SiOCH), with 2.8 Si–CH₃ and 1.4 OH per nm²", "note": "This is one patch of 1.5 nm² of one glass, whose sites differ from each other and from other patches'. It has strained small rings, and hollows about 5 Å deep. Its methyls are all on top, where a real low-k film also has them inside, and often pores.", "slab's_band_edges_from_the_vacuum_eV": {"r²SCAN+rVV10": {"highest_filled": -7.73, "lowest_empty": -1.43}, "HSE06-D3(BJ)": {"highest_filled": -8.57, "lowest_empty": -1.24}}}}, "precursor_on_the_clean_surfaces": {"Ru(0001)": {"doubts": ["Some of these results are doubtful; see the notes after them."], "whole_molecule": {"held_by": "5 bonds between its C and the face's Ru, 3 bonds between its Ru and the face's Ru and 4 bonds between its O and the face's Ru", "shortest_distances_Å": {"its C to the face's Ru": 2.04, "its Ru to the face's Ru": 2.56, "its O to the face's Ru": 2.09}, "its_most_stretched_bond": "Ru–O, by 116%", "bader_charge_of_the_bound_molecule_e": -1.45, "binding_energy_eV": {"r²SCAN+rVV10": -4.32, "rev-vdW-DF2": -3.51, "optB88-vdW": -3.38, "spread": "0.94 eV (22%)"}, "vibrations": "calculated", "desorption": {"log10_prefactor_per_second_at_250_C": 20.9, "log10_rate_constant_per_second": {"r²SCAN+rVV10": [-31.3, -21.3, -14.5], "rev-vdW-DF2": [-21.7, -13.5, -8.0], "optB88-vdW": [-20.1, -12.2, -6.9], "spread": [11.2, 9.1, 7.6]}}}, "fastest_reaction_by_r²SCAN+rVV10_at_250_C": {"equation": "Ru(acac)₂(CO)₂ → C₁₂H₁₃O₆Ru* + H*, by C–H scission", "doubts": ["Some of these results are doubtful; see the notes after them."], "sort": "scission of one of its C–H bonds", "lengths_at_its_top_Å": {"C–H, parting": 1.4}, "bader_charge_of_the_gas's_atoms_at_its_end_e": -1.39, "reaction_energy_eV": {"r²SCAN+rVV10": -4.4, "rev-vdW-DF2": -3.51, "optB88-vdW": -3.37, "spread": "1.03 eV (23%)"}, "vibrations": "calculated and estimated", "log10_prefactor_per_second_at_250_C": 12.0, "notes_on_the_results": {"doubts": ["By r²SCAN+rVV10 at 250 °C its H could return within a second, so its rate holds only if that H is carried off.", "Its reaction energy is that of a lower form of the product, to which no way was calculated."]}}, "other_reactions": [{"equation": "Ru(acac)₂(CO)₂ → Ru(acac)₂(CO)* + CO*", "doubts": ["Some of these results are doubtful; see the notes after them."], "r²SCAN+rVV10": {"reaction_energy_eV": -4.27}, "notes_on_the_results": {"doubts": ["At 250 °C its product mostly falls back.", "Its reaction energy is that of a lower form of the product, to which no way was calculated."]}}, {"equation": "Ru(acac)₂(CO)₂ → Ru(acac)(CO)₂* + acac*", "doubts": ["Some of these results are doubtful; see the notes after them."], "r²SCAN+rVV10": {"reaction_energy_eV": -4.32}, "notes_on_the_results": {"doubts": ["At 250 °C its product mostly falls back.", "One of its bonds parts where no saddle was located, so its saddle is that of another stage.", "On its path the molecule comes near its periodic image, so the values include that contact.", "Its reaction energy is that of a lower form of the product, to which no way was calculated."]}}], "notes_on_the_results": {"doubts": ["The bound molecule has a bond far longer than in the gas (Ru–O, by 116%), so it's only loosely called whole. Its binding, and the barriers that count from it, are those of a molecule that has already opened or partly come apart."]}}, "SiOCH": {"cell": "1.45 nm², 109 atoms before the gas, 1×1 k-points and 540 eV", "doubts": ["Some of these results are doubtful; see the notes after them."], "whole_molecule": {"held_by": "1 hydrogen bond between its O and the face's H", "shortest_distances_Å": {"its O to the face's H": 1.87}, "bader_charge_of_the_bound_molecule_e": 0.02, "binding_energy_eV": {"r²SCAN+rVV10": -1.08, "rev-vdW-DF2": -0.96, "optB88-vdW": -1.36, "HSE06-D3(BJ)": -1.18, "ωB97M-V": -1.18, "spread": "0.40 eV (37%)"}, "vibrations": "calculated", "desorption": {"log10_prefactor_per_second_at_250_C": 19.8, "log10_rate_constant_per_second": {"r²SCAN+rVV10": [8.1, 10.4, 11.9], "rev-vdW-DF2": [9.5, 11.5, 12.8], "optB88-vdW": [4.8, 7.7, 9.6], "HSE06-D3(BJ)": [6.9, 9.4, 11.0], "ωB97M-V": [7.0, 9.4, 11.1], "spread": [4.7, 3.8, 3.2]}}}, "fastest_reaction_by_r²SCAN+rVV10_at_250_C": {"equation": "O–H* + Ru(acac)₂(CO)₂ → O–Ru(acac)(CO)₂* + Hacac (one of its paths)", "sort": "exchange of its acac with the face's O–H", "lengths_at_its_top_Å": {"O–H, parting": 1.0, "H–O, forming": 1.51, "Ru–O, forming": 2.65}, "reaction_energy_with_the_by_product_in_the_gas_eV": {"r²SCAN+rVV10": 0.92, "rev-vdW-DF2": 0.84, "optB88-vdW": 0.69, "HSE06-D3(BJ)": 0.62, "ωB97M-V": 0.91, "spread": "0.30 eV (33%)"}, "the_same_with_the_product_settled_to_a_lower_form_which_the_rates_do_not_use_eV": {"r²SCAN+rVV10": 0.8, "rev-vdW-DF2": 0.74, "optB88-vdW": 0.52, "HSE06-D3(BJ)": 0.44, "ωB97M-V": 0.71, "spread": "0.36 eV (45%)"}, "desorption_barrier_of_the_by_product_eV": {"r²SCAN+rVV10": 1.42, "rev-vdW-DF2": 1.21, "optB88-vdW": 1.48, "HSE06-D3(BJ)": 1.22, "ωB97M-V": 1.48, "spread": "0.27 eV (19%)"}, "vibrations": "calculated", "log10_prefactor_per_second_at_250_C": 12.7}, "other_reactions": [{"equation": "O–H* + Ru(acac)₂(CO)₂ → O–Ru(acac)(CO)₂* + Hacac (one of its paths)", "doubts": ["Some of these results are doubtful; see the notes after them."], "r²SCAN+rVV10": {"reaction_energy_with_the_by_product_in_the_gas_eV": 1.14, "the_same_with_the_product_settled_to_a_lower_form_which_the_rates_do_not_use_eV": 0.84}, "notes_on_the_results": {"doubts": ["Its rate has the by-product leave before the product takes its settled form. If the two go together, the reaction may last more readily than its rate says, by up to 2.6 decades in r²SCAN+rVV10 at 250 °C."]}}, {"equation": "Ru(acac)₂(CO)₂ → Ru(acac)₂(CO)* + CO", "r²SCAN+rVV10": {"reaction_energy_with_the_by_product_in_the_gas_eV": 0.68}}], "notes_on_the_results": {"doubts": ["D3's coefficients for Ru switch near these structures, by a step of about 0.10 eV for each such atom, so HSE06-D3(BJ)'s values are less sure."]}}}, "inhibitor_on_the_clean_surfaces": {"Ru(0001)": {"cell": "1.01 nm², 64 atoms before the gas, 3×3 k-points and 510 eV", "whole_molecule": {"held_by": "1 bond between its N and the face's Ru", "shortest_distances_Å": {"its N to the face's Ru": 2.35}, "its_most_stretched_bond": "Si–N, by 5%", "bader_charge_of_the_bound_molecule_e": 0.03, "binding_energy_eV": {"r²SCAN+rVV10": -1.45, "rev-vdW-DF2": -1.1, "optB88-vdW": -1.15, "spread": "0.35 eV (24%)"}, "vibrations": "calculated", "desorption": {"log10_prefactor_per_second_at_250_C": 18.7, "log10_rate_constant_per_second": {"r²SCAN+rVV10": [1.7, 5.0, 7.2], "rev-vdW-DF2": [5.9, 8.4, 10.0], "optB88-vdW": [5.3, 7.9, 9.6], "spread": [4.2, 3.4, 2.8]}}}, "fastest_reaction_by_r²SCAN+rVV10_at_250_C": {"equation": "SiMe₃(NMe₂) → C₅H₁₄NSi* + H*, by C–H scission", "doubts": ["Some of these results are doubtful; see the notes after them."], "sort": "scission of one of its C–H bonds", "lengths_at_its_top_Å": {"C–H, parting": 1.45}, "bader_charge_of_the_gas's_atoms_at_its_end_e": -0.6, "reaction_energy_eV": {"r²SCAN+rVV10": -2.25, "rev-vdW-DF2": -1.81, "optB88-vdW": -1.68, "spread": "0.57 eV (25%)"}, "vibrations": "calculated", "log10_prefactor_per_second_at_250_C": 12.0, "notes_on_the_results": {"doubts": ["Its reaction energy is that of a lower form of the product, to which no way was calculated."]}}, "other_reactions": [{"equation": "SiMe₃(NMe₂) → SiMe₃* + NMe₂*", "doubts": ["Some of these results are doubtful; see the notes after them."], "r²SCAN+rVV10": {"reaction_energy_eV": -2.14}, "notes_on_the_results": {"doubts": ["No path was found.", "On its path the molecule comes near its periodic image, so the values include that contact.", "Its reaction energy is that of a lower form of the product, to which no way was calculated."]}}]}, "SiOCH": {"cell": "1.45 nm², 109 atoms before the gas, 1×1 k-points and 540 eV", "whole_molecule": {"held_by": "1 hydrogen bond between its N and the face's H", "shortest_distances_Å": {"its N to the face's H": 1.68}, "bader_charge_of_the_bound_molecule_e": 0.08, "binding_energy_eV": {"r²SCAN+rVV10": -0.84, "rev-vdW-DF2": -0.79, "optB88-vdW": -0.98, "HSE06-D3(BJ)": -0.88, "ωB97M-V": -0.82, "spread": "0.19 eV (23%)"}, "vibrations": "calculated", "desorption": {"log10_prefactor_per_second_at_250_C": 18.2, "log10_rate_constant_per_second": {"r²SCAN+rVV10": [9.3, 11.0, 12.2], "rev-vdW-DF2": [9.9, 11.5, 12.6], "optB88-vdW": [7.6, 9.7, 11.0], "HSE06-D3(BJ)": [8.8, 10.6, 11.8], "ωB97M-V": [9.5, 11.2, 12.3], "spread": [2.3, 1.8, 1.6]}}}, "fastest_reaction_by_r²SCAN+rVV10_at_250_C": {"equation": "O–H* + SiMe₃(NMe₂) → O–SiMe₃* + HNMe₂", "sort": "exchange of its NMe₂ with the face's O–H", "lengths_at_its_top_Å": {"O–H, parting": 1.65, "H–N, forming": 1.05, "Si–O, forming": 2.31}, "reaction_energy_with_the_by_product_in_the_gas_eV": {"r²SCAN+rVV10": -1.0, "rev-vdW-DF2": -0.93, "optB88-vdW": -1.06, "HSE06-D3(BJ)": -1.07, "ωB97M-V": -1.02, "spread": "0.14 eV (14%)"}, "desorption_barrier_of_the_by_product_eV": {"r²SCAN+rVV10": 0.41, "rev-vdW-DF2": 0.4, "optB88-vdW": 0.57, "HSE06-D3(BJ)": 0.46, "ωB97M-V": 0.45, "spread": "0.17 eV (41%)"}, "vibrations": "calculated", "log10_prefactor_per_second_at_250_C": 11.9}}}, "inhibitor_layers": {"Ru(0001)": {"form": "a layer of SiC₅H₁₄N from SiMe₃(NMe₂), held by C–Ru and N–Ru bonds (SiMe₃(NMe₂) → SiC₅H₁₄N* + ½ H₂)", "molecules_in_the_cell": 3, "molecules_per_nm2": 1.9, "height_Å": 5.4, "bonds_to_the_face": {"C–Ru": {"for_each_molecule": 3.0, "mean_Å": 2.33}, "N–Ru": {"for_each_molecule": 1.0, "mean_Å": 2.34}}, "share_of_the_face_hidden_from_above": 0.8, "widest_opening_from_above_Å": 1.8, "widest_opening_with_one_missing_Å": 7.6, "energy_of_adding_the_first_eV": {"r²SCAN+rVV10": -1.65, "rev-vdW-DF2": -1.35, "optB88-vdW": -1.29, "spread": "0.36 eV (22%)"}, "loss_by_heat": {"equation": "C₅H₁₄NSi* → CH₂* + C₄H₁₂NSi*", "doubts": ["Only the scission of one of each molecule's Si–C bonds was searched. Its other bonds may part far sooner.", "Some of these results are doubtful; see the notes after them."], "reaction_energy_eV": {"r²SCAN+rVV10": -0.73, "rev-vdW-DF2": -0.68, "optB88-vdW": -0.59, "spread": "0.14 eV (19%)"}, "vibrations": "calculated and estimated", "log10_rate_of_crossing_its_top_per_molecule_per_second": {"r²SCAN+rVV10": [10.1, 10.6, 11.0], "rev-vdW-DF2": [10.3, 10.8, 11.1], "optB88-vdW": [9.4, 10.1, 10.5], "spread": [0.9, 0.7, 0.6]}, "notes_on_the_results": {"doubts": ["By r²SCAN+rVV10 at 250 °C its product mostly falls back, so its rate of crossing is an upper limit on its decomposing by this path.", "Another proposed path, which might be lower, came to nothing in DFT.", "In C₅H₁₄NSi* → CH₂* + C₄H₁₂NSi* nothing was followed to the gas. Its products were reached by no joined path, and may still lie far above their lowest places. So the molecule may decompose nearly as fast as it crosses that top.", "Its reaction energy is that of a lower form of the product, to which no way was calculated."]}}, "loss_by_H₂": {"equation": "C₅H₁₄NSi* + H₂ → SiMe₃(NMe₂) + H*", "doubts": ["Some of these results are doubtful; see the notes after them."], "reaction_energy_with_the_by_product_in_the_gas_eV": {"r²SCAN+rVV10": 0.61, "rev-vdW-DF2": 0.45, "optB88-vdW": 0.54, "spread": "0.16 eV (26%)"}, "vibrations": "calculated", "log10_rate_per_molecule_per_second": {"r²SCAN+rVV10": [-1.6, 2.5, 4.5], "rev-vdW-DF2": [1.6, 3.6, 3.9], "optB88-vdW": [2.0, 3.4, 3.5], "spread": [3.6, 1.1, 1.0]}, "notes_on_the_results": {"doubts": ["Its path passes through a minimum at -1.14 eV in r²SCAN+rVV10, and its rate includes the wait there, with another state's vibrations standing in for that minimum's.", "This is of H₂'s binding. The face has rearranged under the bound molecule, in that 2 of its Ru–C and 1 of its Ru–H bonds parted. The binding includes that, and no barrier to it was searched for.", "This is of H₂'s binding. The bound molecule has a bond far longer than in the gas (H–H, by 31%), so it's only loosely called whole.", "The layer is crowded, in that its weakest molecule gains 0.4 eV less than a lone one in r²SCAN+rVV10. Any one molecule's loss can relieve that, so a fast loss may only thin the layer."]}}}, "SiOCH": {"form": "a layer of SiC₃H₉ from SiMe₃(NMe₂), held by Si–O bonds, in place of some of the face's H (SiMe₃(NMe₂) + H* → SiC₃H₉* + C₂H₇N)", "doubts": ["Some of these results are doubtful; see the notes after them."], "molecules_in_the_cell": 1, "molecules_per_nm2": 0.7, "height_Å": 3.1, "bonds_to_the_face": {"Si–O": {"for_each_molecule": 1.0, "mean_Å": 1.65}}, "share_of_the_face_hidden_from_above": 0.2, "widest_opening_from_above_Å": 10.4, "face's_protons_left_in_the_cell": {"O–H": 1}, "energy_of_adding_the_first_eV": {"r²SCAN+rVV10": -1.0, "rev-vdW-DF2": -0.94, "optB88-vdW": -1.09, "HSE06-D3(BJ)": -1.1, "ωB97M-V": -1.03, "spread": "0.16 eV (16%)"}, "loss_by_H₂": {"equation": "C₃H₉Si* + H₂ → C₃H₁₀Si + H*", "reaction_energy_with_the_by_product_in_the_gas_eV": {"r²SCAN+rVV10": 1.37, "rev-vdW-DF2": 1.31, "optB88-vdW": 1.5, "HSE06-D3(BJ)": 1.38, "ωB97M-V": 1.38, "spread": "0.19 eV (14%)"}, "vibrations": "calculated", "log10_rate_per_molecule_per_second": {"r²SCAN+rVV10": [-27.3, -21.4, -17.4], "rev-vdW-DF2": [-26.5, -20.7, -16.8], "optB88-vdW": [-27.1, -21.2, -17.2], "HSE06-D3(BJ)": [-27.5, -21.5, -17.5], "ωB97M-V": [-28.8, -22.6, -18.4], "spread": [2.3, 1.9, 1.6]}}, "notes_on_the_results": {"doubts": ["One more molecule can be added, and only our criterion on its energy stops the layer there."]}}}, "precursor_on_a_full_layer": {"Ru(0001)": {"note": "These take the layer as given, though r²SCAN+rVV10 doesn't show it to stay at 150 or 250 or 350 °C.", "doubts": ["Some of these results are doubtful; see the notes after them."], "not_searched": ["The clean face's reaction Ru(acac)₂(CO)₂ → C₁₂H₁₃O₆Ru* + H*, by C–H scission wasn't searched here."], "whole_molecule": {"held_by": "bonding of its C to the face's Ru, bonding of its O to the face's Ru and bonding of its Ru to the face's Ru", "shortest_distances_Å": {"its O to the face's Ru": 2.1, "its C to the face's Ru": 1.98}, "height_of_its_Ru_above_the_undisturbed_layer's_highest_heavy_atom_Å": -1.8, "bader_charge_of_the_bound_molecule_e": -1.54, "binding_energy_eV": {"r²SCAN+rVV10": -1.51, "rev-vdW-DF2": -0.83, "optB88-vdW": -1.07, "spread": "0.68 eV (45%)"}, "vibrations": "estimated", "desorption": {"log10_prefactor_per_second_at_250_C": 23.0, "log10_rate_constant_per_second": {"r²SCAN+rVV10": [5.4, 8.7, 11.0], "rev-vdW-DF2": ["at once", "at once", "at once"], "optB88-vdW": [10.7, 13.0, "at once"]}}}, "notes_on_the_results": {"doubts": ["The search moved inhibitors by up to 3.0 Å across the face, and the energies include that. No barrier to those moves was calculated, so the layer may block more than this shows."]}}, "SiOCH": {"cell": "1.45 nm², with 121 atoms in the slab and its layer, 1×1 k-points and a cutoff of 540 eV", "doubts": ["Some of these results are doubtful; see the notes after them."], "whole_molecule": {"held_by": "no bond or hydrogen bond, going by distances", "shortest_distances_Å": {"its O to an inhibitor's H": 2.53}, "height_of_its_Ru_above_the_undisturbed_layer's_highest_heavy_atom_Å": 0.9, "bader_charge_of_the_bound_molecule_e": 0.01, "binding_energy_eV": {"r²SCAN+rVV10": -0.96, "rev-vdW-DF2": -0.9, "optB88-vdW": -1.3, "HSE06-D3(BJ)": -1.09, "ωB97M-V": -1.05, "spread": "0.40 eV (42%)"}, "vibrations": "estimated", "desorption": {"log10_prefactor_per_second_at_250_C": 18.7, "log10_rate_constant_per_second": {"r²SCAN+rVV10": [8.6, 10.6, 11.9], "rev-vdW-DF2": [9.3, 11.1, 12.3], "optB88-vdW": [4.5, 7.2, 9.1], "HSE06-D3(BJ)": [7.1, 9.3, 10.8], "ωB97M-V": [7.6, 9.7, 11.1], "spread": [4.8, 3.9, 3.2]}}}, "fastest_reaction_by_r²SCAN+rVV10_at_250_C": {"equation": "Ru(acac)₂(CO)₂ → Ru(acac)₂(CO)* + CO", "sort": "loss of its CO to the gas", "lengths_at_its_top_Å": {"Ru–C, parting": 3.39, "Ru–O, forming": 3.74}, "reaction_energy_with_the_by_product_in_the_gas_eV": {"r²SCAN+rVV10": 1.36, "rev-vdW-DF2": 1.45, "optB88-vdW": 1.0, "HSE06-D3(BJ)": 1.17, "ωB97M-V": 0.7, "spread": "0.75 eV (55%)"}, "desorption_barrier_of_the_by_product_eV": {"r²SCAN+rVV10": 0.23, "rev-vdW-DF2": 0.21, "optB88-vdW": 0.31, "HSE06-D3(BJ)": 0.26, "ωB97M-V": 0.26, "spread": "0.10 eV (43%)"}, "vibrations": "estimated", "log10_prefactor_per_second_at_250_C": 12.2}, "other_reactions": [{"equation": "O–[C₃H₉Si]* + Ru(acac)₂(CO)₂ → O–Ru(acac)(CO)₂* + [C₃H₉Si]acac, where the inhibitor's group is in square brackets", "r²SCAN+rVV10": {"reaction_energy_with_the_by_product_in_the_gas_eV": 1.91}}], "notes_on_the_results": {"doubts": ["D3's coefficients for Ru switch near these structures, by a step of about 0.11 eV for each such atom, so HSE06-D3(BJ)'s values are less sure."]}}}, "precursor_on_a_layer_with_one_molecule_missing": {"Ru(0001)": {"note": "These take the layer as given, though r²SCAN+rVV10 doesn't show it to stay at 150 or 250 or 350 °C.", "not_searched": ["No further reaction was searched, since in the learned potential the precursor reacts freely with the face itself."], "whole_molecule": {"held_by": "bonding of its C to the face's Ru, bonding of its O to the face's Ru and bonding of its Ru to the face's Ru", "shortest_distances_Å": {"its C to the face's Ru": 1.89, "its O to the face's Ru": 2.03}, "height_of_its_Ru_above_the_undisturbed_layer's_highest_heavy_atom_Å": -1.7, "bader_charge_of_the_bound_molecule_e": -1.51, "binding_energy_eV": {"r²SCAN+rVV10": -2.77, "rev-vdW-DF2": -2.1, "optB88-vdW": -2.31, "spread": "0.67 eV (24%)"}, "vibrations": "estimated", "desorption": {"log10_prefactor_per_second_at_250_C": 22.4, "log10_rate_constant_per_second": {"r²SCAN+rVV10": [-10.0, -3.8, 0.4], "rev-vdW-DF2": [-2.0, 2.7, 5.8], "optB88-vdW": [-4.6, 0.6, 4.1], "spread": [8.0, 6.5, 5.4]}}}, "fastest_reaction_by_r²SCAN+rVV10_at_250_C": {"equation": "Ru(acac)₂(CO)₂ → its products* (Ru–C parted)", "doubts": ["Some of these results are doubtful; see the notes after them."], "sort": "the reaction of a pose as DFT relaxed it", "reaction_energy_eV": {"r²SCAN+rVV10": -3.49, "rev-vdW-DF2": -2.82, "optB88-vdW": -3.05, "spread": "0.67 eV (19%)"}, "vibrations": "estimated", "notes_on_the_results": {"doubts": ["No barrier was found on the path to its product, so its rate is an upper limit.", "That nothing hinders its way from the gas is the learned potential's finding alone.", "The search moved inhibitors by up to 1.9 Å across the face, and the energies include that. No barrier to those moves was calculated, so the layer may block more than this shows."]}}}, "SiOCH": "The cell holds one molecule, so this is the clean surface."}, "comparison": {"about": "These are calculated steps on ideal slabs, and no forecast of whether or where a film grows, even where the methods agree. A rule that we built on such steps called 22 of 50 published cases of selective deposition rightly (44%), where always saying “no selectivity” gets 25. What follows comes from the same states as the rates above. The precursor's uptake is how often an empty site gains it for at least a second. Where the bound molecule stays that long, every collision is assumed to count, less any that a calculated saddle before that state turns back. Otherwise it's the collisions times the chance of its likeliest reaction that leaves its central atom there. It has a range where a product can fall back or carry that atom off, or where the whole molecule, if it ignored its neighbours, would fill most sites but leaves within a second, as the further step that uses that state up takes a second or no time. Where r²SCAN+rVV10 has a by-product leave within that second, its calculated exit is the further step, and gives no range. By our own criterion the inhibitor stays where a lone molecule takes the layer's form within 100 s at 100 Pa, and then can't return to the gas within a second. A form that loses an H to a metal, or an acidic one to a bare metallic nitride's N or a metal's adsorbed O (whose hop to the metal is assumed), stays instead unless it's over 0.2 eV uphill in free energy, with that H adsorbed or gone as H₂ at 0.1 Pa, and always where we lack the H's energy. The layer is then taken to be complete, unless heat removes one of its molecules, or takes one over the top of a scission on a metal (other than a β hydrogen's), within a second, which may only thin it, and the precursor then has no rate. Nor has it where a form that wouldn't last crosses such a top, or loses one of two fragments other than H, sooner than it returns to the gas. Otherwise, where no form stays the surface is taken to be clean, though a few molecules may still break there, and where only another form does, whose layer wasn't calculated, the precursor has no rate. A layer is full by our own cut-off on what a further molecule gains, and a missing molecule's site is as it was before the inhibitor came. Further bonds, cross-links and reactions of a molecule's leftover ligands are left out, and only a few sorts of loss were searched. A form that has given off a by-product is assumed not to return, though on a hydroxylated oxide it might, by taking a neighbouring OH's proton.", "the_inhibitor's_fate": {"Ru(0001)": {"note": "These leave out a possible way of decomposing, which wasn't searched.", "r²SCAN+rVV10": ["thins or decomposes", "thins or decomposes", "thins or decomposes"], "rev-vdW-DF2": ["thins or decomposes", "thins or decomposes", "thins or decomposes"], "optB88-vdW": ["thins or decomposes", "thins or decomposes", "thins or decomposes"]}, "SiOCH": {"note": "These leave out its decomposition, which has no calculated rate.", "r²SCAN+rVV10": ["stays", "stays", "stays"], "rev-vdW-DF2": ["stays", "stays", "stays"], "optB88-vdW": ["stays", "stays", "stays"], "HSE06-D3(BJ)": ["stays", "stays", "stays"], "ωB97M-V": ["stays", "stays", "stays"]}}, "log10_of_the_precursor's_uptake_on_Ru(0001)_over_that_on_SiOCH": {"without the inhibitor": {"r²SCAN+rVV10": ["10.5 to 12.1", 10.6, 10.0], "rev-vdW-DF2": [12.4, 11.4, 10.7], "optB88-vdW": ["6.4 to 9.2", 7.9, 7.4], "spread": [6.0, 3.5, 3.3]}}, "at_250_C": {"the inhibitor": "By r²SCAN+rVV10, on Ru(0001) the inhibitor thins or decomposes, and on SiOCH it stays. On Ru(0001) heat breaks up a better-held molecule of the layer in very roughly 10^-11 s (C₅H₁₄NSi* → CH₂* + C₄H₁₂NSi*, -0.7 eV), though its fragments may rejoin. What that leaves can differ from the calculated gap. On Ru(0001) H₂ removes a better-held molecule of the layer in about 10^-3 s (C₅H₁₄NSi* + H₂ → SiMe₃(NMe₂) + H*, +0.6 eV), which may only thin it, as it's crowded. What that leaves can differ from the calculated gap. On SiOCH one more molecule would still lower the free energy, by about 0.4 eV, so a real layer may be denser, and may block better. On SiOCH the layer that we call full hides only 20% of the face, not counting any groups of the face's own. On SiOCH no rate is given for the layer's loss by heat.", "without the inhibitor": "By r²SCAN+rVV10, on Ru(0001) the precursor binds by 4.3 eV and stays, and is assumed to be taken up at every collision, which is an upper limit, as any barrier on its way in is left out. On Ru(0001) its bound state already has a bond far longer than in the gas, and so is partly reacted. On SiOCH the precursor is taken up by reacting (O–H* + Ru(acac)₂(CO)₂ → O–Ru(acac)(CO)₂* + Hacac (one of its paths)), at about 10^-7 s⁻¹. Its calculated uptake is at least tenfold faster on Ru(0001) by all 3 methods."}}, "run_times": {"about": "Measured hours of all the calculations that this pair draws on, most of which other records share. A card is a GPU.", "programs": ["dft", "dft", "PET-MAD-S 1.6.0", "dft-python", "simple-dftd3 1.7"], "r²SCAN+rVV10": {"core_hours": 3258.72}, "rev-vdW-DF2": {"core_hours": 296.42}, "optB88-vdW": {"core_hours": 374.83}, "HSE06-D3(BJ)": {"core_hours": 43.03, "card_hours": 0.09}, "ωB97M-V": {"core_hours": 212.43, "card_hours": 0.18}, "searches, and other runs": {"core_hours": 851.39, "card_hours": 0.23}}}